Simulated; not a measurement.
{"material": "amorphous SiO₂/largely crystalline HfO₂ with an oxide layer of 50% Pm and 50% Zr, at 3.6×10¹⁴ cations/cm²", "family": "thinner and thicker dipole layers between amorphous silica and largely crystalline hafnia", "design": {"dopant": "Pm", "codopant": "Zr", "share": 50, "cations": 4}, "added_cations_1e14_per_cm2": {"Pm": 1.81, "Zr": 1.81}, "method": "Learned potentials made this structure. NEP89 quenched the two films, and PET-MAD relaxed them, and then, with every mass set to 25 u, melted the middle of the stack at 5000 K, held it at 3200 K for 4.5 ps, cooled it to 1400 K in 9 ps and then to 100 K, and relaxed it. r²SCAN in our DFT code at 500 eV (PAW, Γ point, dipole correction) then relaxed it for up to 12 steps, towards 0.12 eV/Å. Atoms tagged 0 stayed where the potentials put them, and those tagged 2 moved as one body. The undoped stacks' and crystalline oxides' values were calculated beforehand in our DFT code, with the same PAW files. A threshold shift is the vacuum step of a blank, which is the same stack with a layer of HfO₂, less this stack's. The learned potential is poor for open 4f shells, so it melted La in place of Pm, and only the DFT relaxation tells the two apart. There Pm is trivalent, with its 4f electrons held in the core, so their levels are left out of the gap. The blank's layer has as many cations as this one. What HSE06 adds to the blank is taken from a blank with eight. No cell was tested for whether bonds still join the silica to the hafnia.", "check_against_measurements": "At this dose the method failed its check. With La, Al and Y, mean shifts from the blank were 0.165 V off, where predicting no shift gives 0.166, though the three came out in the measured order. From the stack with no layer, which wasn't the check's zero, they were 0.05 V off. The measured values were interpolated or scaled from other doses, and the other elements and quantities are unchecked at this one. No measured shift was compared for Pm. No measured shift was compared for Zr.", "limits": "There is no silicon channel, gate metal or fixed charge, and the layer was put at the interface by hand. The potentials have no explicit long-range electrostatics. PET-MAD's energies favour large dipoles more than r²SCAN's do, so it probably exaggerates differences between layers. The slab's free faces can set its gap. The melt's height is fixed by an assumed volume for each oxide, which the added thickness mostly repeats.", "note": "This is one small glass. Its step scatters from glass to glass by 0.6 to 1.2 V, depending on the layer, so only the mean of many is a prediction. A state's shares are as our DFT code divides it among the atoms, and another division would give other shares.", "caution": "Some of these results are doubtful; see the notes after them.", "zero_of_the_shifts": "The blank only adds HfO₂ to HfO₂, which should shift nothing, yet its vacuum step lies 0.21 ± 0.05 V from that of the stack with no layer, for an unknown cause. So the zero of these shifts is unsure by about that much, and those from the blank were mostly more negative than the measured ones.", "threshold_shift_of_all_cells_V": {"mean": -0.258, "standard_error": 0.069, "cells": 127, "mean_from_the_stack_with_no_layer": -0.045}, "r2SCAN": {"vacuum_step_hafnia_less_silica_eV": -0.646, "slab_gap_eV": 4.17, "highest_filled_state_shares": {"O": 0.95, "Si": 0.0, "Hf": 0.05, "Zr": 0.0, "Pm": 0.0}, "lowest_empty_state_shares": {"O": 0.36, "Si": 0.02, "Hf": 0.2, "Zr": 0.37, "Pm": 0.05}, "threshold_shift_V": -0.751, "largest_force_left_eV_per_angstrom": 0.117, "dopants": {"Pm": {"effective_coordination_number": 5.64, "oxygen_bond_angstrom": 2.378, "share_of_its_oxygens_on_Si": 0.25, "share_of_its_oxygens_on_Hf": 0.75}, "Zr": {"effective_coordination_number": 4.49, "oxygen_bond_angstrom": 2.033, "share_of_its_oxygens_on_Si": 0.5, "share_of_its_oxygens_on_Hf": 0.5}}, "Si_O_Si_bridges": 43, "oxygens_on_one_Si": 10, "O_O_bonds": 0}, "structure_from_the_learned_potentials": {"cell_angstrom": [10.5, 10.5, 28.0], "elements": "O Si Si Si O O O Si O O O Si Si O Si O Si Si Si O Si O O Si O O O Si Si O O O O O Si O O Si O O Si O O O O Si O O Si O O O O Si O Si O O O Si Si O O Si O O O O O O O O O O O O O O O Hf O O O Hf O O O Hf O O Hf O Hf O O O O Hf O O O Hf O O Hf O O Hf Hf Hf O O O Hf O Hf O O O O O Hf Hf Hf Hf O O O Hf Hf O O Hf O O O Hf Hf Hf O Hf O O O Zr Zr O O O O Pm O Pm O O", "tags": "00111100000110111001000110100110001110100111110011010100111110001101111012212111111212121221211121122221122121122121221212122111122212221121222111111111111", "positions_angstrom": [[3.377, 3.662, 5.899], [4.443, 4.417, 6.883], [6.958, 6.336, 9.037], [4.254, 0.308, 12.538], [9.232, 7.95, 14.741], [8.451, 6.691, 19.126], [4.053, 10.207, 8.348], [3.452, 9.07, 7.345], [10.32, 10.194, 5.713], [0.429, 7.787, 6.996], [9.6, 4.135, 7.211], [5.141, 8.013, 11.963], [4.766, 9.957, 9.794], [0.727, 4.237, 5.256], [4.174, 5.241, 12.792], [3.947, 0.29, 10.932], [0.493, 7.826, 11.353], [1.226, 7.245, 8.345], [0.24, 4.218, 8.329], [2.657, 4.892, 13.3], [5.361, 7.169, 6.828], [0.87, 9.965, 8.168], [9.397, 2.346, 5.222], [8.071, 7.828, 11.405], [0.89, 1.416, 9.833], [4.699, 8.564, 6.441], [7.631, 1.455, 11.21], [9.644, 3.925, 5.624], [10.428, 0.563, 8.843], [0.572, 7.863, 9.729], [9.042, 0.038, 9.458], [4.219, 6.012, 6.76], [7.773, 5.666, 7.855], [6.551, 6.678, 5.836], [0.496, 2.724, 10.743], [7.029, 3.406, 12.745], [10.101, 3.64, 9.705], [0.819, 9.331, 6.668], [8.02, 9.431, 11.489], [2.749, 7.837, 8.183], [1.814, 3.294, 6.102], [7.946, 7.197, 9.944], [5.358, 1.469, 12.743], [2.942, 0.475, 13.487], [5.08, 4.731, 14.018], [1.364, 5.065, 12.289], [6.019, 4.172, 6.491], [0.948, 5.666, 8.441], [7.745, 0.091, 10.398], [6.336, 10.342, 9.631], [9.992, 1.498, 7.59], [0.713, 9.293, 12.022], [1.41, 1.772, 5.692], [4.921, 4.14, 9.896], [2.364, 9.515, 6.217], [7.235, 5.285, 6.346], [4.278, 6.871, 12.673], [5.563, 2.749, 10.421], [9.504, 7.32, 11.935], [6.389, 2.322, 11.781], [9.989, 2.285, 15.191], [4.112, 3.984, 8.408], [5.928, 7.349, 8.356], [10.37, 1.303, 6.008], [6.146, 5.196, 9.801], [1.571, 3.869, 11.196], [1.483, 3.366, 7.7], [6.687, 7.454, 12.212], [4.77, 8.427, 10.451], [9.048, 3.639, 15.056], [4.174, 4.696, 11.248], [8.346, 4.826, 5.229], [0.015, 1.99, 12.078], [3.356, 5.336, 20.96], [10.355, 0.085, 20.957], [3.491, 6.38, 16.953], [6.855, 7.864, 20.77], [6.394, 6.911, 16.896], [9.877, 1.769, 16.786], [3.194, 7.674, 18.424], [1.474, 6.629, 19.058], [1.706, 1.675, 19.046], [5.055, 6.54, 19.128], [10.356, 3.862, 22.346], [0.847, 4.138, 17.891], [8.604, 2.568, 22.717], [3.685, 1.067, 17.015], [1.606, 1.199, 21.24], [5.169, 1.277, 19.087], [5.105, 7.821, 22.726], [3.356, 3.861, 22.343], [3.657, 3.774, 17.066], [5.108, 1.198, 21.24], [7.214, 9.948, 15.967], [8.86, 4.008, 18.693], [6.581, 4.126, 16.636], [3.354, 2.61, 20.757], [6.742, 7.792, 18.676], [7.642, 5.87, 14.362], [1.61, 5.009, 22.777], [3.356, 0.083, 20.954], [8.606, 6.454, 21.257], [1.605, 2.568, 22.711], [0.039, 4.899, 13.154], [10.146, 5.734, 18.505], [8.606, 10.265, 22.774], [10.357, 5.338, 20.964], [9.652, 5.966, 14.595], [10.355, 9.118, 22.353], [7.079, 2.952, 18.588], [2.207, 8.849, 17.036], [5.106, 2.567, 22.712], [10.348, 2.614, 20.759], [6.978, 4.094, 14.627], [5.106, 5.008, 22.776], [8.564, 0.151, 17.281], [10.347, 7.865, 20.771], [8.603, 7.822, 22.732], [9.892, 6.192, 16.652], [6.854, 2.612, 20.758], [4.802, 8.943, 18.361], [8.605, 1.201, 21.243], [5.11, 5.252, 17.466], [5.108, 6.45, 21.254], [6.857, 3.86, 22.345], [5.294, 3.865, 18.949], [9.522, 0.976, 14.34], [7.22, 9.682, 18.458], [5.563, 0.015, 17.33], [3.356, 9.117, 22.349], [6.858, 5.337, 20.962], [1.607, 10.264, 22.771], [10.413, 2.553, 18.632], [5.105, 10.263, 22.772], [1.603, 7.822, 22.724], [8.608, 5.01, 22.778], [0.356, 8.285, 15.974], [3.609, 2.465, 18.592], [6.856, 9.116, 22.352], [8.674, 1.398, 19.076], [1.606, 6.451, 21.254], [6.857, 0.083, 20.957], [3.354, 7.861, 20.769], [6.912, 1.603, 17.152], [0.647, 0.458, 13.208], [2.915, 10.289, 15.71], [9.82, 9.177, 17.387], [1.072, 2.474, 14.884], [1.108, 6.675, 14.957], [4.675, 9.54, 15.638], [6.737, 8.095, 14.892], [1.07, 9.815, 14.898], [2.034, 4.633, 15.756], [5.02, 9.366, 12.868], [1.48, 6.585, 11.721]]}, "structure_after_r2SCAN": {"cell_angstrom": [10.5, 10.5, 28.0], "elements": "O Si Si Si O O O Si O O O Si Si O Si O Si Si Si O Si O O Si O O O Si Si O O O O O Si O O Si O O Si O O O O Si O O Si O O O O Si O Si O O O Si Si O O Si O O O O O O O O O O O O O O O Hf O O O Hf O O O Hf O O Hf O Hf O O O O Hf O O O Hf O O Hf O O Hf Hf Hf O O O Hf O Hf O O O O O Hf Hf Hf Hf O O O Hf Hf O O Hf O O O Hf Hf Hf O Hf O O O Zr Zr O O O O Pm O Pm O O", "tags": "00111100000110111001000110100110001110100111110011010100111110001101111012212111111212121221211121122221122121122121221212122111122212221121222111111111111", "positions_angstrom": [[3.377, 3.662, 5.899], [4.443, 4.417, 6.883], [6.94, 6.316, 9.039], [4.213, 0.264, 12.515], [9.027, 7.901, 14.669], [8.246, 6.579, 18.951], [4.053, 10.207, 8.348], [3.452, 9.07, 7.345], [10.32, 10.194, 5.713], [0.429, 7.787, 6.996], [9.6, 4.135, 7.211], [5.104, 7.968, 11.944], [4.758, 9.917, 9.79], [0.727, 4.237, 5.256], [4.104, 5.193, 12.815], [3.919, 0.246, 10.91], [0.47, 7.774, 11.326], [1.226, 7.245, 8.345], [0.24, 4.218, 8.329], [2.577, 4.866, 13.313], [5.361, 7.169, 6.828], [0.87, 9.965, 8.168], [9.397, 2.346, 5.222], [8.057, 7.797, 11.419], [0.905, 1.417, 9.808], [4.699, 8.564, 6.441], [7.589, 1.414, 11.223], [9.644, 3.925, 5.624], [10.428, 0.563, 8.843], [0.525, 7.848, 9.705], [9.037, 0.047, 9.455], [4.219, 6.012, 6.76], [7.773, 5.666, 7.855], [6.551, 6.678, 5.836], [0.507, 2.721, 10.717], [6.936, 3.408, 12.694], [10.096, 3.635, 9.695], [0.819, 9.331, 6.668], [8.051, 9.398, 11.473], [2.749, 7.837, 8.183], [1.814, 3.294, 6.102], [7.925, 7.159, 9.963], [5.306, 1.433, 12.726], [2.876, 0.4, 13.428], [4.982, 4.678, 14.05], [1.327, 5.025, 12.248], [6.019, 4.172, 6.491], [0.948, 5.666, 8.441], [7.741, 0.064, 10.399], [6.334, 10.278, 9.638], [9.992, 1.498, 7.59], [0.691, 9.246, 11.958], [1.41, 1.772, 5.692], [4.899, 4.119, 9.904], [2.364, 9.515, 6.217], [7.235, 5.285, 6.346], [4.262, 6.825, 12.68], [5.535, 2.71, 10.383], [9.488, 7.264, 11.947], [6.338, 2.287, 11.758], [9.878, 2.269, 15.092], [4.112, 3.984, 8.408], [5.928, 7.349, 8.356], [10.37, 1.303, 6.008], [6.116, 5.184, 9.802], [1.608, 3.843, 11.15], [1.483, 3.366, 7.7], [6.661, 7.45, 12.216], [4.732, 8.377, 10.432], [8.936, 3.617, 14.952], [4.158, 4.647, 11.272], [8.346, 4.826, 5.229], [0.005, 1.992, 12.036], [3.138, 5.219, 20.804], [10.136, -0.032, 20.801], [3.255, 6.247, 16.829], [6.636, 7.746, 20.614], [6.176, 6.816, 16.731], [9.683, 1.69, 16.648], [3.005, 7.553, 18.314], [1.275, 6.519, 18.921], [1.5, 1.541, 18.89], [4.842, 6.404, 18.963], [10.137, 3.745, 22.19], [0.686, 4.036, 17.781], [8.386, 2.451, 22.561], [3.519, 0.917, 16.866], [1.387, 1.082, 21.084], [4.957, 1.16, 18.936], [4.886, 7.704, 22.57], [3.138, 3.744, 22.187], [3.466, 3.636, 16.864], [4.889, 1.081, 21.084], [7.067, 9.864, 15.822], [8.682, 3.905, 18.562], [6.465, 4.042, 16.592], [3.136, 2.492, 20.601], [6.532, 7.668, 18.534], [7.503, 5.818, 14.29], [1.391, 4.891, 22.621], [3.137, -0.034, 20.798], [8.387, 6.337, 21.101], [1.386, 2.451, 22.555], [-0.061, 4.83, 12.992], [9.947, 5.625, 18.371], [8.387, 10.148, 22.618], [10.138, 5.221, 20.808], [9.523, 5.933, 14.406], [10.136, 9.001, 22.197], [6.878, 2.853, 18.452], [2.029, 8.709, 16.915], [4.887, 2.45, 22.556], [10.13, 2.496, 20.603], [6.883, 4.043, 14.597], [4.888, 4.89, 22.62], [8.388, 0.051, 17.147], [10.128, 7.748, 20.615], [8.384, 7.705, 22.576], [9.852, 6.074, 16.485], [6.636, 2.494, 20.602], [4.616, 8.825, 18.263], [8.386, 1.084, 21.087], [4.886, 5.114, 17.31], [4.889, 6.333, 21.098], [6.638, 3.743, 22.189], [5.055, 3.74, 18.792], [9.456, 0.979, 14.192], [7.043, 9.551, 18.307], [5.404, -0.117, 17.213], [3.137, 8.999, 22.193], [6.639, 5.219, 20.806], [1.388, 10.146, 22.615], [10.225, 2.449, 18.495], [4.886, 10.146, 22.616], [1.384, 7.705, 22.568], [8.389, 4.892, 22.622], [0.189, 8.218, 15.857], [3.399, 2.336, 18.414], [6.637, 8.999, 22.196], [8.472, 1.296, 18.924], [1.387, 6.334, 21.098], [6.638, -0.034, 20.801], [3.135, 7.744, 20.613], [6.71, 1.5, 17.021], [0.586, 0.414, 13.128], [2.804, 10.108, 15.594], [9.668, 9.105, 17.279], [0.951, 2.549, 14.878], [0.945, 6.661, 14.746], [4.555, 9.332, 15.54], [6.591, 7.982, 14.827], [0.918, 9.768, 14.808], [1.794, 4.636, 15.75], [4.984, 9.325, 12.838], [1.472, 6.54, 11.661]]}, "notes_on_the_results": {"known_limit": "Where our DFT code holds a lanthanide's 4f shell in the core, it uses pslibrary's PAW files with an added f projector. That projector was set by agreement with VASP, so a repeat in VASP isn't wholly independent. "}, "run_times": ["melt and quench of 2 cells with the learned potential PET-MAD, 64 runs (155 atoms): 2,363 to 4,359 s each on 4 vCPUs (AMD EPYC, Intel Xeon).", "r²SCAN relaxation in our DFT code, 127 runs (155 atoms): 109 to 729 s each on 16 vCPUs (AMD EPYC, Intel Xeon).", "HSE06 single point in our DFT code, 4 runs (155 atoms): 402 to 594 s each on 16 vCPUs (AMD EPYC)."]}